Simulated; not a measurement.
{"formula": "Zr6Co16Si7", "space_group": "Fm-3m", "property": "dilute substitutional solute", "of": {"solute": "B", "on_the_site_of": "Si"}, "method": {"name": "r²SCAN supercell, relaxed in a fixed cell and corrected for its strain", "program": "dft", "known_error": "In pure non-magnetic metals, plain r²SCAN missed 22 measured heats of solution by 0.13 eV on average and up to 0.5, 32 changes of volume by 0.6 Å³ and up to 3.8, with transition metals' the worst, and 18 bindings with a vacancy by 0.07 eV and up to 0.2, and all three heats at saturation were 0.3 to 0.7 eV too high; no compound was checked; no magnet was checked in this functional."}, "notes": ["One atom of B took the place of one of Si in an antiferromagnetic supercell of 58 atoms that repeats every 8.0 Å, and the atoms were relaxed in the fixed cell. Each of two unlike sites was calculated.", "An element's sites are numbered in the order in which the structure lists them.", "The remaining notes are on the crystal's structure and ground state.", "r²SCAN can give a metal moments that are too large, or that the real one lacks, and can choose the wrong order."], "caution": "Some of these results are doubtful; see the notes after them.", "values": {"replaces": "Si", "site": ["Si", "24d", 0, 0.25, 0.25], "heat_of_solution_from_its_element_eV": 0.05, "chemical_potential_of_the_replaced_atom_for_that_heat_from_its_element_eV": -1.77, "heat_of_solution_at_saturation_eV": 1.27, "change_of_volume_Å3_per_solute_atom": -6.0}, "structure": {"cell": {"a": 11.376}, "sites": [["Zr", "24e", 0.291, 0, 0], ["Co", "32f", 0.12, 0.12, 0.12], ["Co", "32f", 0.3265, 0.3265, 0.3265], ["Si", "4a", 0, 0, 0], ["Si", "24d", 0, 0.25, 0.25]], "relaxed_in": "r²SCAN", "starting_structure": "a calculated one from the Materials Project"}, "ground_state": {"method": "r²SCAN", "program": "dft", "energy_above_hull_meV_per_atom": 0, "magnetic_order": "antiferromagnetic"}, "notes_on_the_results": {"notes": ["Its heat of solution on Si2 is 0.05 eV, counted from α-rhombohedral B (space group R-3m). That is for the growth of the host that favours the solute most, with a chemical potential, counted from the element at 0 K, of −1.77 eV for Si, in equilibrium with solid ZrCoSi from the Materials Project and solid Zr₆Co₂₃ from the Materials Project. The heat would be 0.31 eV on Si1. At saturation the heat on Si2 is 1.27 eV, with chemical potentials, counted from the elements at 0 K, of −1.12 eV for B and −1.67 eV for Si, in equilibrium with elemental Co, solid ZrB₂ from the Materials Project and solid Zr₆Co₂₃ from the Materials Project. The higher the heat at saturation, the less dissolves there. The other elements' sites weren't calculated, and may be cheaper.", "With the B on Si2, relaxing moves the nearest atoms: 8 Co by 0.05 Å inwards on average. The B stays on the site, and as nearest neighbours has 8 Co at 2.23 to 2.48 Å. By the cell's stress and the host's bulk modulus, each atom of B would shrink the crystal by 6.0 Å³, or 48% of a mean atom's volume. For the fixed cell's strain, 0.02 eV has been taken off its energy there. The B has next to no moment.", "On Si1 the B would change the volume by −5.7 Å³, and has 8 Co at 2.29 Å.", "No site between the atoms was calculated, and B usually prefers one in a metal. Each cell was relaxed again after the B had been pushed 0.3 Å off its place, so that no symmetry could hold it. That gained no more than 0.02 eV. A lower form may still have been missed. Zero-point motion and the entropy of vibrations are left out."]}, "run_times": {"this_property": ["Choice of a supercell: 3 s on 16 vCPUs (AMD EPYC).", "r²SCAN single point, 5 runs (spin-polarised): from 4.0 min to 6.4 min (both of those: 29 atoms, 392 k-points) on 16 vCPUs (AMD EPYC), summing to 24 min.", "r²SCAN relaxation in a fixed cell, 6 runs (58 atoms, 25 k-points, spin-polarised): from 66 s (5 steps) to 3.0 min (6 steps) on 16 vCPUs, summing to 11 min.", "Together these used 9.4 vCPU-hours.", "Its runs, timed or not, include those on the perfect crystal, but not any shared ones behind its elements' energies and its competing phases."]}}